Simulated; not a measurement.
{"formula": "K3Cu2RhCl9", "space_group": "P-3m1", "property": "band gap", "method": {"name": "HSE06, without phonons or spin–orbit coupling", "program": "The DFT code, with its own PAW data", "known_error": "In our tests on 44 magnetic insulators of 3d metals, HSE06 missed the measured gap, mostly an edge of absorption, by 0.7 eV on average, and was usually too wide."}, "notes": ["The remaining notes are on the crystal's structure and ground state.", "r²SCAN binds monovalent Cu in halides too weakly against divalent Cu and the metal, by 0.3 to 0.5 eV for each Cu atom in our tests against measurement. So it makes the real CuCl, CuBr and CuI unstable, and halides with less Cu too stable.", "Without a U, r²SCAN can turn an insulating oxide or halide with moments into a metal.", "r²SCAN can give a metal moments that are too large, or that the real one lacks, and can choose the wrong order."], "caution": "The crystal's structure or ground state is in some doubt; see the notes after the results.", "values": {"band_gap_eV": 0.29, "gap_type": null, "least_direct_gap_eV": null, "sizes_of_the_largest_moments_within_atomic_spheres_μB": {"Cu": 0.35, "Cl": 0.14}}, "structure": {"cell": {"a": 6.844, "c": 8.385}, "sites": [["K", "1a", 0, 0, 0], ["K", "2d", "1/3", "2/3", 0.3325], ["Cu", "2d", "1/3", "2/3", 0.8462], ["Rh", "1b", 0, 0, 0.5], ["Cl", "3e", 0.5, 0, 0], ["Cl", "6i", 0.1638, 0.8362, 0.6632]], "relaxed_in": "r²SCAN", "starting_structure": "a calculated one from the Alexandria database"}, "ground_state": {"method": "r²SCAN", "program": "dft", "energy_above_hull_meV_per_atom": 26, "band_gap_eV": 0.0, "magnetic_order": "ferromagnetic"}, "notes_on_the_results": {"notes": ["By itself the majority spin has a gap of 1.87 eV, and the minority spin one of 0.29.", "The band edges were sought over the whole zone, but the least direct gap wasn't.", "HSE06's state is the lowest that the DFT code found in a search among other orbitals, spin states and valences, in the ground state's cell and magnetic order.", "It lies 4.6 meV per atom below the state that HSE06 reaches without a search, which has no gap.", "Its electrons have less symmetry than the structure, which wasn't relaxed in that state.", "A distortion would probably widen the gap.", "The search can miss a lower state, and doesn't try orders of the charges or orbitals that need a larger cell.", "The gap is from a k-mesh of 64 points, and is 3% narrower on one of 216.", "The remaining notes are on the crystal's structure and ground state.", "The Cu ions lie on a symmetry axis and, by a rough count from the net moment, may have their d level partly filled, and no run started from a Jahn–Teller distortion that alternates from ion to ion. So r²SCAN could have missed a gap that needs such a distortion, or an order of the orbitals or charges."]}, "run_times": {"this_property": ["HSE06 single point (15 atoms, 4×4×4 k-mesh, spin-polarised): 44 s on 16 vCPUs (Intel Xeon).", "HSE06 search for a lower state of the electrons (15 atoms, 4×4×4 k-mesh, spin-polarised): 8.1 min on 16 vCPUs (Intel Xeon).", "HSE06 single point with a search for the band edges (15 atoms, 4×4×4 k-mesh, spin-polarised): 47 s on 16 vCPUs (Intel Xeon).", "HSE06 single point with a search for the band edges, on a denser k-mesh (15 atoms, 6×6×6 k-mesh, spin-polarised): 2.7 min on 16 vCPUs (Intel Xeon).", "Together these used 3.3 vCPU-hours."]}}